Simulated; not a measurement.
{"formula": "CsV(C2O4)2·6H2O", "space_group": "C2/m", "property": "relaxed structure and formation energy", "method": {"name": "r²SCAN+U+rVV10 (U = 1 eV on V)", "program": "dft", "known_error": "On molecular and organic crystals with hydrogen in our tests, none with a Hubbard U, it put 14 formation energies 0.1 eV per atom below their measured enthalpies, and made volumes 5% too small, on average. Its competing phases and elements may have used any of our builds. Put on one zero, their energies agreed within 0.13 meV per atom in nine of ten, but about one magnetic run in fifty ended in another state."}, "notes": ["The hull is built from a list of measured and predicted phases of these elements, in the same method. Most of those were relaxed by a learned potential and then loosely by DFT, which in a few left the potential's cell as it was.", "The energies of the metals with a U, and of O₂, F₂ and Cl₂, each have a shift that is fitted to measured formation enthalpies.", "The formation energy leaves out zero-point energy, which matters with so much hydrogen.", "A label such as H1 counts that element's sites, in the structure's order.", "The formation energy is relative to bcc Cs, V's fitted energy, H₂ molecules, graphite and O₂'s fitted energy.", "In our tests on oxides, the gap in r²SCAN with a U missed measured ones by 0.5 eV on average, and was about as often too wide as too narrow.", "r²SCAN+U+rVV10 can choose the wrong magnetic order, or give one to a crystal that really has none."], "caution": "Some of these results are doubtful; see the notes after them.", "structure": {"cell": {"a": 8.809, "b": 7.402, "c": 10.278, "beta": 100.51}, "sites": [["Cs", "2a", 0, 0, 0], ["V", "2d", 0, 0.5, 0.5], ["H", "4i", 0.1975, 0, 0.4758], ["H", "4i", 0.2814, 0, 0.6407], ["H", "8j", 0.0051, 0.107, 0.3427], ["H", "8j", 0.2328, 0.3931, 0.1706], ["C", "8j", 0.1314, 0.3958, 0.762], ["O", "4i", 0.0705, 0, 0.342], ["O", "4i", 0.2937, 0, 0.5447], ["O", "4i", 0.3115, 0, 0.7939], ["O", "8j", 0.073, 0.3248, 0.6499], ["O", "8j", 0.186, 0.312, 0.8631]], "relaxed_in": "r²SCAN+U+rVV10 (U = 1 eV on V)", "before_relaxation": {"source": "a calculated one from the Materials Project", "space_group": "C2", "cell": {"a": 9.286, "b": 7.534, "c": 10.338, "beta": 101.19}, "sites": [["Cs", "2a", 0, 0, 0], ["V", "2b", 0, 0.5065, 0.5], ["H", "4c", 0.008, 0.1103, 0.3467], ["H", "4c", 0.0089, 0.8985, 0.3476], ["H", "4c", 0.2074, 0.0076, 0.485], ["H", "4c", 0.2067, 0.5083, 0.3514], ["H", "4c", 0.2298, 0.3993, 0.1656], ["H", "4c", 0.2302, 0.6117, 0.1635], ["C", "4c", 0.1335, 0.403, 0.7626], ["C", "4c", 0.134, 0.6094, 0.7627], ["O", "4c", 0.0711, 0.6808, 0.6518], ["O", "4c", 0.072, 0.0049, 0.349], ["O", "4c", 0.0728, 0.3312, 0.6512], ["O", "4c", 0.1855, 0.5065, 0.1979], ["O", "4c", 0.1903, 0.3205, 0.864], ["O", "4c", 0.1915, 0.6929, 0.8634], ["O", "4c", 0.1975, 0.5067, 0.449]]}}, "values": {"formation_energy_eV_per_atom": -1.323, "energy_above_hull_meV_per_atom": 26, "band_gap_eV": 2.17, "gap_is_direct": false, "least_direct_gap_eV": 2.18, "density_g_per_cm3": 2.36, "volume_Å3_per_atom": 10.3, "magnetic_order": "ferromagnetic", "kind_of_order_is_decided_in_this_method": false, "net_moment_μB_per_formula_unit": 2.0, "dimensions_of_bonding": 3, "is_polar": false, "nearest_neighbours_Å": {"H–O": 0.98, "C–O": 1.23, "V–O": 1.95, "Cs–O": 3.19}, "neighbours": {"Cs": "12 O at 3.19 to 3.76 Å [8 more O at 4.43 to 4.47 Å]", "V": "6 O (2 at 1.95 and 4 at 2.03 Å) [VO₆ octahedron, angles 80 to 100°]", "H1, H2 and H4": "1 O at 0.98 to 1.01 Å, facing 1 O at 1.55 to 1.74 Å (O–H···O 164 to 169°)", "H3": "1 O at 0.98 Å, facing 1 O at 1.76 Å (O–H···O 167°)", "C": "2 O at 1.23 and 1.29 Å (126° apart) and 1 C at 1.54 Å", "O1 and O3": "2 H at 0.98 Å (107 to 108° apart) and 1 Cs at 3.46 to 3.76 Å", "O2": "2 H at 1.00 and 1.01 Å (118° apart) and 1 V at 1.95 Å", "O4": "1 C at 1.29 Å and 1 V at 2.03 Å (C–O–V 116°)", "O5": "1 C at 1.23 Å and 2 Cs at 3.19 and 3.29 Å"}, "shortest_distances_of_other_pairs_Å": {"Cs–C": 3.77}, "lowest_mixture_of_other_formulas": [{"formula": "H2O", "space_group": "R-3", "share_of_atoms": 0.562, "formation_energy_eV_per_atom": -1.085, "structure_is_from": "the Materials Project"}, {"formula": "CsV(CO3)2", "space_group": "P-1", "share_of_atoms": 0.312, "formation_energy_eV_per_atom": -1.94, "structure_is_by_analogy": true}, {"formula": "CO2", "space_group": "Pa-3", "share_of_atoms": 0.094, "formation_energy_eV_per_atom": -1.419, "structure_is_from": "the Materials Project"}, {"formula": "C", "share_of_atoms": 0.031}], "energy_above_that_mixture_meV_per_atom": 26}, "notes_on_the_results": {"notes": ["DFT reaches this structure both by itself and after a learned potential has taken the relaxation's first steps. No distortion of lower symmetry was looked for, except any that an order of spins or orbitals brings, so the crystal may be unstable against one.", "The lowest orders that were compared lie within 1 meV per magnetic atom of each other, so in this method the crystal would order only below about 10 K, if at all, unless other pairs of spins couple more strongly.", "The crystal's relaxation began in space group C2 with 32 atoms in the primitive cell, and ended within 0.03 Å of the higher symmetry of space group C2/m.", "Another structure of this formula, one from the Materials Project in space group P-1, is level with the crystal, and has nearly the same volume.", "The magnetic order is undecided, since the lowest states are too close to rank with confidence.", "Occupations of the d shells' natural orbitals, out of 1 for each spin, with U = 1 eV on V: V, majority 0.99, 0.98, 0.25, 0.23, 0.13 and minority 0.21, 0.20, 0.10, 0.05, 0.04.", "The electrons with a U may settle in several states, and this is the lowest that a search found in this cell.", "The band gap is indirect, from the zone-boundary point k = (1, 0, −0.5) to the zone-boundary point k = (0, 0, 0.5). Both edges of the gap belong to the majority spin. The least direct gap within one spin lies at the zone-boundary point k = (0, 0, 0.5). Here k is in the reciprocal axes of the conventional cell."]}, "run_times": {"relaxation_and_ground_state": ["The learned potential PET-OMat, first guess at the structure, which DFT may not use (32 atoms): 19 s on 4 vCPUs (AMD EPYC).", "r²SCAN+U+rVV10 single point, 16 runs (spin-polarised): from 9 s (32 atoms, 24 k-points, light settings) to 29 s (64 atoms, 16 k-points, light settings) on 16 vCPUs, summing to 4.3 min.", "r²SCAN+U+rVV10 single point (32 atoms, 24 k-points, light settings): 23 s on 4 vCPUs (Intel Xeon).", "r²SCAN+U+rVV10 search for the lowest filling of the orbitals, 3 runs (32 atoms, 9 k-points, spin-polarised, light settings): 42 s to 3.0 min each on 4 vCPUs (Intel Xeon), summing to 6.4 min.", "r²SCAN+U+rVV10 relaxation, 6 runs (spin-polarised): from 14 s (32 atoms, 30 k-points, 2 steps) to 1.9 min (64 atoms, 60 k-points, 2 steps) on 16 vCPUs (Intel Xeon), summing to 5.8 min.", "r²SCAN+U+rVV10 single point with band energies, 2 runs (32 atoms, 120 k-points, spin-polarised): 56 s (bands at 77 k-points) and 58 s (bands at 60 k-points) on 16 vCPUs (Intel Xeon).", "Together these used 3.7 vCPU-hours."]}}